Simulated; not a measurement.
{"material": "amorphous SiO₂/largely crystalline HfO₂ with an oxide layer of 75% La and 25% Al", "family": "dipole layers between amorphous silica and largely crystalline hafnia", "design": {"dopant": "La", "codopant": "Al", "share": 25}, "added_cations_1e14_per_cm2": {"Al": 1.81, "La": 5.44}, "method": "Learned potentials made this structure. NEP89 quenched the two films, and PET-MAD relaxed them, and then, with every mass set to 25 u, melted the middle of the stack at 5000 K, held it at 3200 K for 4.5 ps, cooled it to 1400 K in 9 ps and then to 100 K, and relaxed it. r²SCAN at 500 eV (PAW, Γ point, dipole correction) then relaxed it for up to 12 steps, towards 0.12 eV/Å. Atoms tagged 0 stayed where the potentials put them, and those tagged 2 moved as one body. The undoped stacks' and crystalline oxides' values were calculated beforehand in the DFT code, with the same PAW files. A threshold shift is the vacuum step of a blank, which is the same stack with a layer of HfO₂, less this stack's.", "check_against_measurements": "This method missed its check: for six elements, differences between mean shifts were 0.32 V off, where 0.25 was allowed and predicting no change gives 0.44. That supports a large change's direction, and not its size. The other quantities are unchecked. Measured with Al alone, in other stacks: +40 mV for each 10¹⁴/cm² (Suarez-Segovia et al., IEEE Electron Device Letters), and +0.12 V for 0.56 nm of its oxide (Zheng et al., IEEE Transactions on Electron Devices, 2022).", "limits": "There is no silicon channel, gate metal or fixed charge, and the layer was put at the interface by hand. The potentials have no explicit long-range electrostatics. PET-MAD's energies favour large dipoles more than r²SCAN's do, so it probably exaggerates differences between layers. The slab's free faces can set its gap. The melt's height is fixed by an assumed volume for each oxide, which the added thickness mostly repeats.", "note": "This is one small glass. Its step scatters from glass to glass by 0.6 to 1.2 V, depending on the layer, so only the mean of many is a prediction. A state's shares are as the DFT code divides it among the atoms, and another division would give other shares.", "zero_of_the_shifts": "The blank only adds HfO₂ to HfO₂, which should shift nothing, yet its vacuum step lies 0.26 ± 0.05 V from that of the stack with no layer, for an unknown cause. So the zero of these shifts is unsure by about that much, and those from the blank were mostly more negative than the measured ones.", "threshold_shift_of_all_cells_V": {"mean": -0.486, "standard_error": 0.073, "cells": 128, "mean_from_the_stack_with_no_layer": -0.221}, "r2SCAN": {"vacuum_step_hafnia_less_silica_eV": -1.064, "slab_gap_eV": 3.783, "highest_filled_state_shares": {"Si": 0.01, "O": 0.93, "Hf": 0.0, "La": 0.05, "Al": 0.0}, "lowest_empty_state_shares": {"Si": 0.0, "O": 0.4, "Hf": 0.6, "La": 0.0, "Al": 0.0}, "threshold_shift_V": -0.308, "largest_force_left_eV_per_angstrom": 0.113, "dopants": {"Al": {"effective_coordination_number": 4.41, "oxygen_bond_angstrom": 1.817, "share_of_its_oxygens_on_Si": 0.22, "share_of_its_oxygens_on_Hf": 0.89}, "La": {"effective_coordination_number": 5.41, "oxygen_bond_angstrom": 2.447, "share_of_its_oxygens_on_Si": 0.61, "share_of_its_oxygens_on_Hf": 0.43}}, "Si_O_Si_bridges": 40, "oxygens_on_one_Si": 15, "O_O_bonds": 0}, "structure_from_the_learned_potentials": {"cell_angstrom": [10.5, 10.5, 29.0], "elements": "Si Si Si O Si O Si O O O O Si Si Si Si O O Si O Si Si O O Si O Si O O Si O O Si O Si O Si Si O Si Si Si O O O O O O O O Si O O O O Si O O O O O O O O O O O O O O O O O O Hf Hf O O O O O O O O O Hf O O O O O O O O Hf O O O Hf O Hf O O Hf O Hf Hf Hf O O O Hf O O Hf Hf O O Hf O O Hf Hf O O O Hf Hf O O Hf Hf O Hf O O O O Hf Hf O O Hf O O O La La Al O La O Al La O La O O O O O O La O O", "tags": "10111100011101110101110110100110100001000111000001010100100100000101011121111211211122212221211122121122112222222211222211212111121121211212122111111111111111111111", "positions_angstrom": [[2.972, 6.991, 11.264], [4.583, 10.281, 6.144], [5.716, 6.123, 11.079], [0.642, 1.439, 11.5], [9.274, 9.895, 13.86], [8.191, 4.015, 10.136], [7.96, 3.932, 8.53], [3.571, 0.845, 5.386], [2.392, 4.998, 7.648], [3.594, 0.1, 12.374], [5.957, 6.942, 9.674], [0.764, 8.321, 15.186], [2.43, 1.911, 5.903], [3.688, 9.903, 10.88], [4.918, 3.082, 10.48], [3.085, 0.512, 9.839], [4.439, 0.126, 7.747], [1.753, 5.866, 13.838], [9.932, 1.533, 7.403], [7.542, 3.294, 11.482], [9.616, 1.127, 11.334], [4.419, 6.666, 11.866], [4.771, 2.489, 8.925], [4.377, 10.138, 13.792], [5.45, 4.629, 10.542], [3.667, 1.329, 8.549], [3.041, 6.313, 9.784], [2.744, 3.464, 5.475], [8.448, 7.494, 6.701], [8.301, 8.568, 13.907], [2.708, 8.575, 10.994], [3.612, 7.319, 6.432], [7.149, 4.164, 12.759], [7.721, 10.218, 5.963], [0.664, 5.128, 5.783], [2.115, 6.365, 8.48], [6.062, 6.389, 8.17], [6.266, 2.33, 11.074], [2.249, 4.91, 6.024], [8.604, 1.15, 8.256], [9.87, 1.815, 5.799], [3.565, 2.941, 11.282], [0.35, 9.515, 14.129], [9.165, 7.82, 10.681], [9.361, 3.34, 5.462], [0.924, 1.578, 5.334], [7.606, 2.42, 8.072], [9.434, 7.773, 7.979], [8.337, 8.736, 5.661], [9.88, 7.354, 9.422], [4.711, 6.505, 7.31], [3.152, 5.977, 14.671], [7.852, 10.403, 7.576], [9.161, 10.308, 12.233], [9.651, 4.77, 6.205], [9.295, 4.494, 7.778], [0.65, 6.438, 9.237], [6.132, 10.405, 5.618], [3.072, 6.178, 5.375], [0.602, 6.874, 14.409], [4.128, 8.732, 5.845], [7.008, 7.414, 7.395], [8.808, 6.131, 5.871], [6.715, 4.896, 8.159], [2.352, 7.602, 7.441], [5.213, 9.538, 10.642], [8.712, 0.802, 5.22], [1.907, 6.273, 12.255], [2.51, 1.845, 7.53], [9.001, 0.826, 9.806], [6.907, 6.667, 12.017], [8.69, 2.281, 12.01], [8.635, 1.736, 23.707], [3.61, 7.048, 19.493], [0.565, 1.598, 18.008], [8.666, 4.18, 15.082], [2.278, 8.535, 18.956], [8.605, 3.486, 21.753], [9.405, 1.744, 20.03], [1.16, 2.367, 16.162], [0.951, 8.722, 23.78], [4.532, 8.741, 20.155], [4.691, 5.222, 20.047], [10.448, 6.921, 18.528], [4.76, 5.224, 22.237], [8.639, 8.728, 23.716], [8.602, 10.475, 21.761], [0.976, 5.152, 16.926], [5.88, 3.477, 21.94], [3.39, 1.728, 23.719], [8.608, 6.986, 21.751], [4.259, 1.76, 20.108], [0.635, 6.98, 21.951], [3.177, 3.668, 19.712], [9.895, 5.049, 20.038], [6.723, 3.208, 18.881], [3.391, 8.719, 23.707], [7.349, 6.977, 23.333], [1.453, 0.673, 19.571], [10.015, 5.232, 22.238], [6.343, 7.246, 15.537], [3.365, 0.367, 14.848], [7.344, 3.482, 23.333], [3.356, 6.958, 21.759], [8.769, 7.024, 19.552], [3.209, 10.371, 19.649], [10.015, 8.727, 22.25], [3.35, 10.481, 21.762], [3.351, 3.468, 21.753], [3.389, 5.215, 23.713], [10.016, 1.73, 22.245], [0.949, 1.73, 23.775], [0.946, 5.23, 23.771], [7.347, 10.479, 23.341], [8.448, 10.343, 19.642], [5.86, 4.423, 16.144], [0.628, 3.48, 21.954], [2.1, 10.475, 23.35], [6.2, 8.725, 23.765], [0.629, 10.477, 21.967], [8.604, 3.524, 19.457], [5.831, 4.966, 18.005], [6.194, 5.228, 23.762], [4.676, 9.157, 16.527], [8.636, 5.236, 23.704], [10.432, 3.904, 15.88], [5.526, 1.647, 18.244], [9.581, 0.092, 18.015], [6.32, 1.232, 16.506], [2.099, 6.971, 23.344], [0.412, 8.938, 18.143], [1.439, 10.395, 17.099], [4.759, 1.729, 22.243], [9.891, 8.842, 20.14], [6.197, 1.734, 23.766], [7.874, 8.52, 18.619], [4.406, 6.485, 17.678], [4.767, 8.723, 22.24], [4.368, 7.466, 15.573], [5.875, 10.478, 21.956], [6.644, 0.376, 19.2], [2.099, 3.476, 23.342], [5.881, 6.974, 21.942], [1.413, 3.328, 18.894], [8.604, 0.482, 14.828], [7.143, 9.489, 16.208], [7.085, 9.014, 11.72], [0.736, 5.245, 18.688], [7.617, 5.561, 18.798], [7.782, 6.076, 14.163], [4.282, 3.472, 18.049], [3.092, 10.089, 16.426], [3.366, 3.842, 15.851], [4.317, 2.873, 14.205], [2.343, 2.108, 12.933], [2.288, 8.422, 15.775], [3.785, 0.604, 17.85], [4.354, 8.523, 13.852], [1.245, 4.33, 14.125], [2.211, 5.578, 19.588], [5.931, 0.092, 13.752], [6.676, 2.434, 14.547], [10.15, 8.362, 16.354], [9.554, 3.18, 17.712]]}, "structure_after_r2SCAN": {"cell_angstrom": [10.5, 10.5, 29.0], "elements": "Si Si Si O Si O Si O O O O Si Si Si Si O O Si O Si Si O O Si O Si O O Si O O Si O Si O Si Si O Si Si Si O O O O O O O O Si O O O O Si O O O O O O O O O O O O O O O O O O Hf Hf O O O O O O O O O Hf O O O O O O O O Hf O O O Hf O Hf O O Hf O Hf Hf Hf O O O Hf O O Hf Hf O O Hf O O Hf Hf O O O Hf Hf O O Hf Hf O Hf O O O O Hf Hf O O Hf O O O La La Al O La O Al La O La O O O O O O La O O", "tags": "10111100011101110101110110100110100001000111000001010100100100000101011121111211211122212221211122121122112222222211222211212111121121211212122111111111111111111111", "positions_angstrom": [[3.003, 7.011, 11.214], [4.583, 10.281, 6.144], [5.733, 6.133, 11.078], [0.663, 1.48, 11.505], [9.403, 9.86, 13.785], [8.229, 4.015, 10.126], [7.96, 3.932, 8.53], [3.571, 0.845, 5.386], [2.392, 4.998, 7.648], [3.644, 0.07, 12.323], [5.971, 6.941, 9.671], [0.93, 8.343, 15.115], [2.43, 1.911, 5.903], [3.715, 9.898, 10.822], [4.93, 3.091, 10.471], [3.066, 0.512, 9.819], [4.439, 0.126, 7.747], [1.888, 5.9, 13.791], [9.932, 1.533, 7.403], [7.572, 3.281, 11.445], [9.651, 1.122, 11.316], [4.44, 6.707, 11.842], [4.771, 2.489, 8.925], [4.567, 10.191, 13.668], [5.451, 4.64, 10.552], [3.667, 1.329, 8.549], [3.071, 6.304, 9.755], [2.744, 3.464, 5.475], [8.448, 7.494, 6.701], [8.427, 8.548, 13.888], [2.723, 8.584, 10.927], [3.612, 7.319, 6.432], [7.214, 4.17, 12.715], [7.721, 10.218, 5.963], [0.664, 5.128, 5.783], [2.115, 6.365, 8.48], [6.062, 6.389, 8.17], [6.291, 2.344, 11.029], [2.249, 4.91, 6.024], [8.604, 1.15, 8.256], [9.87, 1.815, 5.799], [3.58, 2.938, 11.27], [0.485, 9.484, 14.015], [9.155, 7.803, 10.682], [9.361, 3.34, 5.462], [0.924, 1.578, 5.334], [7.606, 2.42, 8.072], [9.434, 7.773, 7.979], [8.337, 8.736, 5.661], [9.877, 7.35, 9.423], [4.711, 6.505, 7.31], [3.315, 6.035, 14.572], [7.852, 10.403, 7.576], [9.231, 10.274, 12.175], [9.651, 4.77, 6.205], [9.295, 4.494, 7.778], [0.66, 6.454, 9.236], [6.132, 10.405, 5.618], [3.072, 6.178, 5.375], [0.722, 6.861, 14.408], [4.128, 8.732, 5.845], [7.008, 7.414, 7.395], [8.808, 6.131, 5.871], [6.715, 4.896, 8.159], [2.352, 7.602, 7.441], [5.234, 9.544, 10.544], [8.712, 0.802, 5.22], [1.942, 6.307, 12.211], [2.51, 1.845, 7.53], [9.028, 0.831, 9.794], [6.925, 6.67, 12.014], [8.684, 2.241, 12.0], [8.813, 1.747, 23.594], [3.839, 7.024, 19.351], [0.778, 1.572, 17.841], [8.877, 4.179, 14.957], [2.553, 8.491, 18.74], [8.782, 3.498, 21.639], [9.617, 1.752, 19.944], [1.342, 2.368, 15.996], [1.128, 8.733, 23.667], [4.724, 8.734, 20.042], [4.914, 5.228, 19.94], [10.676, 6.967, 18.462], [4.937, 5.235, 22.124], [8.816, 8.74, 23.603], [8.78, 10.487, 21.647], [1.173, 5.136, 16.866], [6.057, 3.489, 21.827], [3.567, 1.74, 23.606], [8.785, 6.998, 21.638], [4.431, 1.751, 19.998], [0.812, 6.992, 21.838], [3.416, 3.661, 19.592], [10.114, 5.046, 19.915], [6.948, 3.195, 18.74], [3.568, 8.731, 23.594], [7.526, 6.989, 23.22], [1.548, 0.371, 19.353], [10.193, 5.244, 22.125], [6.542, 7.229, 15.542], [3.607, 0.383, 14.778], [7.521, 3.493, 23.22], [3.533, 6.969, 21.646], [8.971, 7.032, 19.44], [3.413, 10.335, 19.534], [10.193, 8.738, 22.137], [3.527, 10.492, 21.649], [3.528, 3.48, 21.64], [3.566, 5.226, 23.6], [10.193, 1.741, 22.132], [1.126, 1.742, 23.662], [1.123, 5.241, 23.658], [7.524, 10.491, 23.228], [8.642, 10.373, 19.533], [6.122, 4.401, 16.013], [0.805, 3.491, 21.841], [2.277, 10.487, 23.237], [6.377, 8.736, 23.651], [0.806, 10.488, 21.854], [8.815, 3.518, 19.339], [6.074, 4.954, 17.855], [6.372, 5.24, 23.649], [4.836, 9.132, 16.507], [8.813, 5.248, 23.59], [10.616, 3.916, 15.786], [5.722, 1.639, 18.121], [9.74, 0.124, 17.892], [6.465, 1.18, 16.395], [2.276, 6.983, 23.23], [0.662, 8.999, 18.1], [1.615, 10.415, 16.897], [4.936, 1.74, 22.13], [10.059, 8.86, 20.038], [6.374, 1.746, 23.653], [8.063, 8.52, 18.525], [4.599, 6.427, 17.541], [4.944, 8.735, 22.127], [4.576, 7.495, 15.492], [6.052, 10.49, 21.843], [6.828, 0.354, 19.075], [2.277, 3.487, 23.228], [6.058, 6.985, 21.829], [1.683, 3.198, 18.8], [8.78, 0.461, 14.77], [7.409, 9.457, 16.219], [7.069, 9.033, 11.726], [0.935, 5.306, 18.599], [7.855, 5.555, 18.66], [7.922, 6.063, 14.091], [4.52, 3.471, 17.928], [3.284, 10.082, 16.322], [3.541, 3.903, 15.768], [4.432, 2.89, 14.15], [2.404, 2.08, 12.939], [2.486, 8.447, 15.61], [3.937, 0.624, 17.756], [4.704, 8.582, 13.771], [1.425, 4.349, 14.063], [2.433, 5.549, 19.467], [6.079, 0.225, 13.478], [6.837, 2.412, 14.449], [10.357, 8.418, 16.318], [9.77, 3.158, 17.604]]}, "run_times": ["melt and quench of 2 cells with the learned potential PET-MAD, 64 runs (164 atoms): 2,437 to 4,564 s each on 4 vCPUs (AMD EPYC, Intel Xeon).", "r²SCAN relaxation, 128 runs (164 atoms): 139 to 1,220 s each on 16 vCPUs (AMD EPYC, Intel Xeon).", "HSE06 single point, 4 runs (164 atoms): 522 to 1,167 s each on 16 vCPUs (AMD EPYC, Intel Xeon)."]}